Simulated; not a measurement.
{"formula": "FeNbF6", "space_group": "P-1", "property": "electronic permittivity and Born charges", "method": {"name": "HSE06 perturbation theory, with the ions held, on the structure from r²SCAN+U (U = 2.5 eV on Fe), in its magnetic order", "program": "dft", "known_error": "In our tests of HSE06 on 15 magnetic insulators, beside four in which it gave no value or didn't finish, the electronic permittivity was typically 6% from the measured one, and no crystal's mean error was much over 10%, except in two compounds of Eu, whose values were 20 and 51% too high, but no tested crystal had a moment on a 4d or 5d metal."}, "notes": ["The indices and the reflectance, at normal incidence, hold well below the gap and above the vibrations, and the polarisability is by Clausius and Mossotti's relation. A single permittivity is a mean over directions, and the single index and the reflectance follow from the mean electronic permittivity. The principal indices are listed lowest first, and the birefringence is their spread.", "Tensors have x along a and y in the plane of a and b, and a Born tensor is that of the atom at its site's listed position, with a row for each direction of the field. An element's sites are numbered in the structure's order.", "The structure's stability wasn't tested in HSE06.", "The remaining notes are on the crystal's structure and ground state.", "r²SCAN+U can choose the wrong magnetic order, or give one to a crystal that really has none."], "caution": "Some of these results are doubtful; see the notes after them.", "values": {"electronic_permittivity": 2.39, "refractive_index": 1.55, "principal_refractive_indices": [1.53, 1.537, 1.567], "birefringence": 0.037, "reflectance_below_the_gap": 0.046, "electronic_polarisability_Å3_per_formula_unit": 8.63, "electronic_permittivity_tensor": [[2.35, 0, -0.02], [0, 2.38, -0.04], [-0.02, -0.04, 2.44]], "born_charges_e": [{"site": "Fe", "mean": 2.53, "tensor": [[2.57, -0.23, 0.14], [0.35, 2.32, 0.11], [0.2, 0, 2.68]]}, {"site": "Nb", "mean": 4.63, "tensor": [[4.51, 0.29, -0.2], [-0.39, 4.61, -0.18], [-0.2, -0.19, 4.76]]}, {"site": "F1", "mean": -1.19, "tensor": [[-0.67, 0.14, -0.11], [0.16, -1.67, 0.85], [-0.12, 0.85, -1.24]]}, {"site": "F2", "mean": -1.19, "tensor": [[-1.61, 0.33, 0.8], [0.38, -0.76, -0.32], [0.76, -0.26, -1.2]]}, {"site": "F3", "mean": -1.19, "tensor": [[-1.26, -0.5, -0.65], [-0.51, -1.04, -0.5], [-0.64, -0.49, -1.28]]}]}, "structure": {"cell": {"a": 5.175, "b": 5.207, "c": 5.78, "alpha": 90.36, "beta": 119.16, "gamma": 118.04}, "sites": [["Fe", "1a", 0, 0, 0], ["Nb", "1g", 0, 0.5, 0.5], ["F", "2i", 0.1159, 0.2617, 0.7498], ["F", "2i", 0.1182, 0.3742, 0.2622], ["F", "2i", 0.5044, 0.1304, 0.2514]], "relaxed_in": "r²SCAN+U (U = 2.5 eV on Fe)", "starting_structure": "a measured one from the Crystallography Open Database"}, "ground_state": {"method": "r²SCAN+U", "program": "dft", "energy_above_hull_meV_per_atom": 2, "magnetic_order": "ferrimagnetic"}, "notes_on_the_results": {"notes": ["Where the gap without exact exchange is narrow or closed, as it is here, HSE06's electronic permittivity can be far off.", "The remaining notes are on the crystal's structure and ground state.", "The crystal has moments on Nb, which has no U, and in our tests on such compounds the gap in r²SCAN+U was typically a third of HSE06's."]}, "run_times": {"this_property": ["HSE06 single point (8 atoms, 80 k-points, spin-polarised): 3.1 min on 16 vCPUs (AMD EPYC).", "HSE06 DFPT permittivity and Born charges with their ground state (8 atoms, 80 k-points, 96-point k-mesh for the field's response in a reduced basis, 3×3×3 k-mesh for the exact exchange in that response, spin-polarised): 34 min on 32 vCPUs (AMD EPYC).", "Together these used 19 vCPU-hours."]}}